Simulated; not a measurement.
{"title": "First ligand exchange, on hydroxylated monoclinic HfO₂(001), with 7.6 bridging OH per nm²: WF₆ binds at O–H and loses F as HF", "sort": "first ligand exchange", "process": "Steps of this sort occur in a precursor's half-cycle of atomic layer deposition. These molecules and this surface are one of many combinations that were calculated for comparison, and need not be a working process.", "equation": "O–H* + WF₆ → O–WF₅* + HF", "notation": "A star marks what is bound to the surface.", "surface": "hydroxylated monoclinic HfO₂(001), with 7.6 bridging OH per nm²", "molecules": ["WF₆, tungsten hexafluoride", "HF, hydrogen fluoride"], "series": [{"series": "on several surfaces: WF₆ binds at X–H and loses F as HF", "what_changes": "the surface", "here": "hydroxylated monoclinic HfO₂(001), with 7.6 bridging OH per nm²"}, {"series": "on hydroxylated monoclinic HfO₂(001), with 7.6 bridging OH per nm²: WF₆ loses one F after another, the first as it arrives from the gas", "what_changes": "the number of ligands already lost", "here": 0}], "method": {"slab": "The slab was cut from the bulk crystal, with 4 trilayers, of which the lowest is held. Water was split on it, at places that were sought with the learned potential PET-MAD and ranked in r²SCAN+rVV10. Its back has the same ending, which is held too. The cell has r²SCAN+rVV10's own lattice constants. For this record DFT relaxed all but the 36 held atoms of the slab's 120 (Hf₃₂H₁₆O₇₂), in a periodic cell of 10.18 by 10.37 Å at 90° (1.06 nm²) that is 27.5 Å high. Any DFT that went into making the slab beforehand, as for its lattice constants, was done in our DFT code, another plane-wave PAW code.", "dft": "Plane-wave PAW DFT in VASP 6.6.1, with a cutoff of 500 eV, the Γ point alone, Gaussian smearing of 0.01 eV and a dipole correction. Each gas is one molecule in a box, at the same cutoff. The PAW datasets are VASP's F_GW_new, H_GW, Hf_sv_GW, O_GW_new and W_sv_GW, whose projectors are applied in real space on slabs. Structures were converged on r²SCAN+rVV10's own forces, to 0.03 eV/Å unless a doubt says otherwise, by our optimiser, in which a learned potential only chooses the next point. Each energy is then a single point from a fresh start, with its total moment held at a whole number. Where a closed shell on a slab had orbitals that polarise easily, or a narrow gap, a start with opposed moments was tried too, and a triplet if that won, if the gap was narrow or, in r²SCAN+rVV10, if one atom had filled and empty levels close together. A molecule with a small gap was tried at other total moments. Other methods began from r²SCAN+rVV10's moments, and on a slab kept an open shell's total. The lowest state is given, and that search can miss a lower one. The values in HSE06-D3(BJ), rev-vdW-DF2 and RPBE are such single points on r²SCAN+rVV10's structures, and not those methods' own minima or saddles. RPBE has no dispersion term, so can put a state that dispersion binds, as it does a large adsorbed molecule, far too high. The values on a finer k-mesh are single points on the same structures. Short launches in RPBE start each run, seed its spins, and print the charges of r²SCAN+rVV10's orbitals, which they then hold still. Their energies and forces, of which VASP can warn, aren't used.", "search": "Paths were searched with the potential PET-MAD (PET-MAD-S 1.6, learned from r²SCAN without spin), with D3(BJ) added. From 28 choices of reacting atoms it relaxed 212 poses with the bonds half made, tried to climb from 32 of them to saddles, and drove the bonds from 20 other starts, and found 8 paths, repeats included. The choices were of these sorts: at an OH bonded to two Hf, with that group's own hydrogen; at an OH bonded to two Hf, with the proton of a neighbour, an OH bonded to two Hf; at an O atom bonded to two Hf, with the proton of a neighbour, an OH bonded to two Hf; at an OH bonded to two Hf, with that group's own hydrogen, from a start that also touches an OH bonded to two Hf; at an OH bonded to two Hf, with that group's own hydrogen, from a start that also touches an O atom bonded to two Hf. A second learned potential made 187 further searches for saddles and relaxed 200 poses of the adsorbed gas. 6 of the lowest paths were then tried in DFT. The record gives one that runs downhill from the gas if there is one, and otherwise the lowest, preferring those without side reactions. Each saddle has a negative curvature in DFT, and was followed down on both sides. A lower path, or another reaction altogether, may exist. Any barrier between the gas and the path's start wasn't searched for in DFT.", "zero_point_terms": "They are harmonic, from the vibrations of 14 atoms at and around the reacting bonds, with all the others held. Each is for r²SCAN+rVV10's own states, and needn't suit a method whose value is between others. DFT's are from central differences of 0.03 Å, which soften the turning of an X–H, so that a free H₂'s or HF's reads up to about 200i cm⁻¹. "}, "known_errors": ["This sort of step missed our check against measurements. Against 4 measured apparent activation energies, of silanes with silica's OH and of water with Al–CH₃, with zero-point terms added, r²SCAN+rVV10 was off by 0.27 eV on average (31% of their mean size), and too low in 2. On the same structures the error was 0.26 eV (30%) in HSE06-D3(BJ), 0.28 eV (33%) in rev-vdW-DF2, 0.48 eV (56%) in RPBE. Of 5 differences over 0.3 eV between those cases, r²SCAN+rVV10 had the right sign in 3, and was off by 0.45 eV (55%) on average. One reference was measured in supercritical CO₂, and one is our slope through two measured rates. No barrier of a metal precursor, or on a nitride, was checked. As a rough test of energies, one molecule's ligand exchanges in r²SCAN+rVV10 released this share of a whole cycle's measured heat, which includes the film's condensation: 72% for Al₂O₃. These checks, and any counts of repeated searches, are from calculations in our DFT code, another code. On our DFT code's structures for 81 cases, VASP's barriers and energies differed from that code's by a mean 0.016 eV in r²SCAN+rVV10 (1.4% of their mean size), by 0.009 eV or less in HSE06-D3(BJ) and RPBE (under 1%), and by 0.031 eV in rev-vdW-DF2 (3%). In the 38 quickest of 64 cases that were repeated whole, r²SCAN+rVV10's values differed by a median 0.013 eV (1%). But three of those searches ended with another path or site, and had values up to fourfold, or 1.5 eV, apart.", "In 97 random steps of this kind, searched with one potential, a second search with twice the tries found a path more than 0.1 eV lower, or one with no barrier, in 16, where barriers averaged 0.9 eV. Three slower ones hadn't ended, and neither search can find a mechanism that wasn't among its routes.", "In our DFT code, a finer k-mesh moved barriers and reaction energies by under 0.01 eV on average (under 1%), and by 0.17 eV at most.", "Energies are electronic ones, extrapolated to no smearing, with no zero-point, thermal or entropy terms and no spin–orbit coupling. They hold for this slab and coverage, and the slab's size wasn't varied for this case."], "doubts": ["Some of these results are doubtful; see the notes after them."], "reacting_bonds": {"site_and_mechanism": "at an OH bonded to two Hf, with the proton of a neighbour, an OH bonded to two Hf", "bonds_to_form": ["H110–F122", "W121–O113"], "bonds_to_break": ["O103–H110"], "bonds_free_to_break_or_stay": ["W121–F122"]}, "outcome": "Two saddles were found on the path.", "values": [{"quantity": "barrier", "definition": "The energy of saddle 2 less that of intermediate 2. It's the path's largest rise from a minimum to a later saddle.", "eV": {"r²SCAN+rVV10": 0.99, "HSE06-D3(BJ)": 0.99, "rev-vdW-DF2": 0.94, "RPBE": 0.86, "r²SCAN+rVV10 on a finer k-mesh": 0.98}, "agreement": "The slab's 3 methods with dispersion span 0.05 eV, or 5% of r²SCAN+rVV10's value.", "zero_point_term_to_add_eV": {"r²SCAN+rVV10": -0.05}}, {"quantity": "saddle's energy from the gas", "definition": "The energy of saddle 1 less that of the reactants apart. It's negative where the saddle lies below the gas's level. In RPBE, another of the path's saddles or minima gives a larger value, which is the one given.", "eV": {"r²SCAN+rVV10": -0.69, "HSE06-D3(BJ)": -0.62, "rev-vdW-DF2": -0.29, "RPBE": 1.06, "r²SCAN+rVV10 on a finer k-mesh": -0.69}, "agreement": "The slab's 3 methods with dispersion agree on the sign, and span 0.40 eV, or 58% of r²SCAN+rVV10's value. RPBE, without dispersion, has the opposite sign to r²SCAN+rVV10.", "zero_point_term_to_add_eV": {"r²SCAN+rVV10": 0.08}}, {"quantity": "reverse barrier, out of an earlier well", "definition": "The energy of saddle 1 less that of intermediate 2. It's the largest such rise on the way back from the path's end. Intermediate 2 comes before the step's own change is complete, and from the path's end back to it the largest rise is only 0.10 eV in r²SCAN+rVV10.", "eV": {"r²SCAN+rVV10": 1.01, "HSE06-D3(BJ)": 0.99, "rev-vdW-DF2": 0.96, "RPBE": 0.81, "r²SCAN+rVV10 on a finer k-mesh": 1.0}, "agreement": "The slab's 3 methods with dispersion span 0.05 eV, or 5% of r²SCAN+rVV10's value.", "zero_point_term_to_add_eV": {"r²SCAN+rVV10": 0.02}}, {"quantity": "largest rise", "definition": "Each method's own largest rise from one state to a later one, between the reactants and the products, among the states that it calculated. In r²SCAN+rVV10 it's from intermediate 2 to saddle 2.", "eV": {"r²SCAN+rVV10": 0.99, "HSE06-D3(BJ)": 0.99, "rev-vdW-DF2": 0.94, "RPBE": 1.06, "r²SCAN+rVV10 on a finer k-mesh": 0.98}, "agreement": "The slab's 3 methods with dispersion span 0.05 eV, or 5% of r²SCAN+rVV10's value.", "zero_point_term_to_add_eV": {"r²SCAN+rVV10": -0.05}}, {"quantity": "adsorption energy", "definition": "The energy of the path's start less that of the reactants apart. It's negative where the gas binds, before it reacts. Places near the reacting sites were searched, and DFT also began from the lowest pose of a separate search over the whole face.", "eV": {"r²SCAN+rVV10": -1.65, "HSE06-D3(BJ)": -1.57, "rev-vdW-DF2": -1.17, "RPBE": 0.22, "r²SCAN+rVV10 on a finer k-mesh": -1.65}, "agreement": "The slab's 3 methods with dispersion agree on the sign, and span 0.48 eV, or 29% of r²SCAN+rVV10's value. RPBE, without dispersion, has the opposite sign to r²SCAN+rVV10.", "zero_point_term_to_add_eV": {"r²SCAN+rVV10": 0.05}}, {"quantity": "reaction energy, with further reactions", "definition": "The energy of the products apart less that of the reactants apart. It's negative where the step releases energy. The surface after was relaxed from this path's end, and may not be in its lowest form. It isn't that of the equation as written, since other bonds have changed too (in the surface after the step, Hf97–F124, O103–W121 and O108–W121 formed, and W121–F124 parted).", "eV": {"r²SCAN+rVV10": -1.72, "HSE06-D3(BJ)": -1.76, "rev-vdW-DF2": -1.38, "RPBE": -0.16, "r²SCAN+rVV10 on a finer k-mesh": -1.7}, "agreement": "The slab's 3 methods with dispersion agree on the sign, and span 0.38 eV, or 22% of r²SCAN+rVV10's value. RPBE, without dispersion, has the same sign as r²SCAN+rVV10.", "zero_point_term_to_add_eV": {"r²SCAN+rVV10": -0.05}}, {"quantity": "reaction energy to the lowest product found", "definition": "The same equation's energy, to the lowest product of a separate search over sites and conformers, which a learned potential proposed and DFT relaxed. No path to that product was calculated. This case's series take this value. Its route or site, before it relaxed: at an OH bonded to two Hf, with that group's own hydrogen, from a start that also touches an O atom bonded to two Hf. In it O108 is bonded to W121, Hf97 and Hf95; O116 is bonded to W121, Hf100 and Hf95; W121 is bonded to O116, F125, F124, F123, O108, F126 and F127.", "eV": {"r²SCAN+rVV10": -1.33, "HSE06-D3(BJ)": -1.42, "rev-vdW-DF2": -1.03, "RPBE": 0.09, "r²SCAN+rVV10 on a finer k-mesh": -1.33}, "agreement": "The slab's 3 methods with dispersion agree on the sign, and span 0.39 eV, or 29% of r²SCAN+rVV10's value. RPBE, without dispersion, has the opposite sign to r²SCAN+rVV10."}, {"quantity": "reaction energy before anything leaves", "definition": "The energy of the path's end less that of the reactants apart.", "eV": {"r²SCAN+rVV10": -0.81, "HSE06-D3(BJ)": -0.72, "rev-vdW-DF2": -0.43, "RPBE": 0.94, "r²SCAN+rVV10 on a finer k-mesh": -0.8}, "agreement": "The slab's 3 methods with dispersion agree on the sign, and span 0.38 eV, or 47% of r²SCAN+rVV10's value. RPBE, without dispersion, has the opposite sign to r²SCAN+rVV10.", "zero_point_term_to_add_eV": {"r²SCAN+rVV10": 0.03}}, {"quantity": "desorption energy of what leaves, with further reactions", "definition": "The energy of the products apart less that of the path's end. It includes the surface's relaxation afterwards, and no barrier to it was searched for. It isn't that of the equation as written, since other bonds have changed too (in the surface after the step, Hf97–F124, O103–W121 and O108–W121 formed, and W121–F124 parted).", "eV": {"r²SCAN+rVV10": -0.91, "HSE06-D3(BJ)": -1.04, "rev-vdW-DF2": -0.95, "RPBE": -1.1, "r²SCAN+rVV10 on a finer k-mesh": -0.9}, "agreement": "The slab's 3 methods with dispersion agree on the sign, and span 0.13 eV, or 14% of r²SCAN+rVV10's value. RPBE, without dispersion, has the same sign as r²SCAN+rVV10.", "zero_point_term_to_add_eV": {"r²SCAN+rVV10": -0.08}}], "rate_constants": {"about": "log₁₀ of rates in s⁻¹ over one saddle at one site, by harmonic transition-state theory. Each takes its method's energies, and r²SCAN+rVV10's quantum vibrations of the atoms that the zero-point terms cover, with those under 50 cm⁻¹ raised to that. The spread is that of the methods with dispersion. It isn't the whole error, since tunnelling, other paths, anharmonic motion and the other atoms' entropy are left out. None is given where a barrier is too low for the theory, or from a molecule that the method binds by under 3kT. They haven't been checked against measurements, and aren't rates of growth or etching.", "tables": [{"of": "From the gas over saddle 1. It's for a free site and an ideal gas at 1 Torr, and holds while adsorbed molecules mostly desorb again. None is given where they would mostly fill the site. In RPBE another saddle or minimum gives a larger rise, so there the step is probably slower.", "rates": [{"celsius": 200, "log10_per_second": {"r²SCAN+rVV10": null, "HSE06-D3(BJ)": null, "rev-vdW-DF2": 1.2, "RPBE": -12.6}}, {"celsius": 300, "log10_per_second": {"r²SCAN+rVV10": null, "HSE06-D3(BJ)": null, "rev-vdW-DF2": 0.8, "RPBE": -10.6}}, {"celsius": 400, "log10_per_second": {"r²SCAN+rVV10": 3.6, "HSE06-D3(BJ)": 3.1, "rev-vdW-DF2": 0.6, "RPBE": -9.1}, "spread_in_decades": 3.0}]}, {"of": "From intermediate 2 over saddle 2.", "rates": [{"celsius": 100, "log10_per_second": {"r²SCAN+rVV10": -0.3, "HSE06-D3(BJ)": -0.3, "rev-vdW-DF2": 0.3, "RPBE": null}, "spread_in_decades": 0.6}, {"celsius": 200, "log10_per_second": {"r²SCAN+rVV10": 2.4, "HSE06-D3(BJ)": 2.4, "rev-vdW-DF2": 2.9, "RPBE": null}, "spread_in_decades": 0.5}, {"celsius": 300, "log10_per_second": {"r²SCAN+rVV10": 4.2, "HSE06-D3(BJ)": 4.2, "rev-vdW-DF2": 4.6, "RPBE": null}, "spread_in_decades": 0.4}, {"celsius": 400, "log10_per_second": {"r²SCAN+rVV10": 5.5, "HSE06-D3(BJ)": 5.4, "rev-vdW-DF2": 5.8, "RPBE": null}, "spread_in_decades": 0.4}]}]}, "notes": ["Where two minima follow each other on the path, the saddle between them wasn't located. They can differ in conformation or in bonding.", "HSE06-D3(BJ)'s exact exchange is on VASP's coarser grid (PRECFOCK = Fast). "], "states": {"about": "All of these are r²SCAN+rVV10's, unless a key names another method. An atom's number is its place in the cell, and a bonded neighbour is any atom within about 1.3 times the sum of the covalent radii, which at a saddle can be a mere contact. Energies count from the surface before the step, with any arriving gas far away. An imaginary wavenumber is from DFT's curvature along a direction that the optimiser's model gave, so its size is roughly a lower limit. Stiff vibrations are the harmonic ones above 1300 cm⁻¹, of the atoms around the reacting bonds alone. A slab's gap and edges are those of the whole thin slab at its k-points, surface states and underside included, so they aren't the material's own. Where a molecule has no bound empty level, its LUMO is a state of its box. The dipole is the whole cell's, and is positive where its positive end is on top. Bader's charges are from VASP's smooth valence density, in basins that critic2 found, and in tests lay up to 0.23 e from those of our DFT code (about 6% of Si's, and 10% of H's). ", "in_order": [{"state": "the surface before the step", "is": "a minimum", "lengths_Å": {"O103–H110": 0.98}, "stiff_vibrations_per_cm": [3443, 3817], "bonded_neighbours_Å": {"O103": "H110 0.98, Hf98 2.15, Hf93 2.18", "H110": "O103 0.98", "O113": "H118 0.96, Hf97 2.13, Hf93 2.19"}, "bader_charges_e": {"O103": -1.35, "H110": 0.66, "O113": -1.31}, "gap_eV": {"r²SCAN+rVV10": 4.8, "HSE06-D3(BJ)": 5.93}, "band_edges_from_the_vacuum_eV": {"r²SCAN+rVV10": {"highest_filled": -7.11, "lowest_empty": -2.31}, "HSE06-D3(BJ)": {"highest_filled": -7.85, "lowest_empty": -1.92}}, "dipole_e_Å": -0.01}, {"state": "the arriving gas", "is": "a molecule of WF₆", "lengths_Å": {"W121–F122": 1.84}, "bonded_neighbours_Å": {"W121": "F122 1.84, F123 1.84, F126 1.84, F125 1.84, F124 1.84, F127 1.84", "F122": "W121 1.84"}, "bader_charges_e": {"W121": 3.44, "F122": -0.57}, "homo_lumo_gap_eV": {"r²SCAN+rVV10": 5.91, "HSE06-D3(BJ)": 7.31}}, {"state": "the path's start", "is": "a minimum", "energy_eV": -1.65, "lengths_Å": {"H110–F122": 1.68, "W121–O113": 3.13, "O103–H110": 0.98, "W121–F122": 1.91}, "stiff_vibrations_per_cm": [3529, 3812], "bonded_neighbours_Å": {"O103": "H110 0.98, Hf93 2.14, Hf98 2.14", "H110": "O103 0.98", "O113": "H118 0.96, Hf97 2.15, Hf93 2.17", "W121": "F125 1.85, F123 1.85, F127 1.86, F122 1.91, F126 1.93, F124 2.08, O108 1.92", "F122": "W121 1.91"}, "bader_charges_e": {"O103": -1.35, "H110": 0.68, "O113": -1.33, "W121": 3.38, "F122": -0.66, "sum over the atoms from the gas": -0.38}, "gap_eV": {"r²SCAN+rVV10": 2.89, "HSE06-D3(BJ)": 3.96}, "dipole_e_Å": -0.59, "other_bonds_since_the_reactants": "Hf97–F124 and O108–W121 formed"}, {"state": "saddle 1", "is": "a saddle", "energy_eV": -0.69, "lengths_Å": {"H110–F122": 1.66, "W121–O113": 2.13, "O103–H110": 0.98, "W121–F122": 1.94}, "angles_deg": {"O103–H110–F122": 161, "W121–F122–H110": 101, "F122–W121–O113": 85}, "stiff_vibrations_per_cm": [3500, 3614], "bonded_neighbours_Å": {"O103": "H110 0.98, Hf93 2.10, Hf98 2.15", "H110": "O103 0.98", "O113": "H118 0.97, W121 2.13, Hf97 2.28, Hf93 2.45", "W121": "F123 1.85, F127 1.86, F126 1.91, F122 1.94, F125 1.94, F124 2.02, O113 2.13, O108 2.22", "F122": "W121 1.94"}, "bader_charges_e": {"O103": -1.35, "H110": 0.68, "O113": -1.27, "W121": 3.35, "F122": -0.65}, "gap_eV": {"r²SCAN+rVV10": 2.81, "HSE06-D3(BJ)": 3.91}, "dipole_e_Å": -0.73, "other_bonds_since_the_reactants": "Hf97–F124 and O108–W121 formed"}, {"state": "intermediate 1", "is": "a minimum", "energy_eV": -1.64, "lengths_Å": {"H110–F122": 2.36, "W121–O113": 2.19, "O103–H110": 0.97, "W121–F122": 2.03}, "other_bonds_since_the_reactants": "Hf97–F124, Hf98–F122 and O108–W121 formed, and W121–F124 parted"}, {"state": "intermediate 2", "is": "a minimum", "energy_eV": -1.7, "lengths_Å": {"H110–F122": 2.18, "W121–O113": 2.22, "O103–H110": 0.97, "W121–F122": 3.3}, "stiff_vibrations_per_cm": [3648, 3721], "bonded_neighbours_Å": {"O103": "H110 0.97, Hf93 2.06, Hf98 2.23", "H110": "O103 0.97", "O113": "H118 0.97, Hf97 2.20, Hf93 2.60, W121 2.22", "W121": "O108 1.83, O113 2.22, F123 1.84, F125 1.86, F127 1.88, F126 1.88, F124 2.07", "F122": "Hf98 1.96"}, "bader_charges_e": {"O103": -1.33, "H110": 0.67, "O113": -1.28, "W121": 3.3, "F122": -0.73}, "gap_eV": {"r²SCAN+rVV10": 2.71, "HSE06-D3(BJ)": 3.78}, "dipole_e_Å": -0.37, "other_bonds_since_the_reactants": "Hf97–F124, Hf98–F122 and O108–W121 formed"}, {"state": "saddle 2", "is": "a saddle", "energy_eV": -0.71, "lengths_Å": {"H110–F122": 0.96, "W121–O113": 2.15, "O103–H110": 1.86, "W121–F122": 3.43}, "angles_deg": {"O103–H110–F122": 120, "W121–F122–H110": 48, "F122–W121–O113": 89}, "imaginary_wavenumber_per_cm": 322, "stiff_vibrations_per_cm": [3312, 3722], "bonded_neighbours_Å": {"O103": "Hf93 1.95, Hf98 2.09", "H110": "F122 0.96", "O113": "H118 0.97, W121 2.15, Hf97 2.19, Hf93 2.68", "W121": "O108 1.85, O113 2.15, F126 1.86, F125 1.87, F123 1.87, F127 1.87, F124 2.03", "F122": "H110 0.96, Hf98 2.25"}, "bader_charges_e": {"O103": -1.28, "H110": 0.8, "O113": -1.26, "W121": 3.31, "F122": -0.81}, "gap_eV": {"r²SCAN+rVV10": 2.67, "HSE06-D3(BJ)": 3.72}, "dipole_e_Å": -0.33, "other_bonds_since_the_reactants": "Hf97–F124, Hf98–F122 and O108–W121 formed, and Hf93–O113 parted"}, {"state": "the path's end", "is": "a minimum", "energy_eV": -0.81, "lengths_Å": {"H110–F122": 0.96, "W121–O113": 2.14, "O103–H110": 2.53, "W121–F122": 3.49}, "stiff_vibrations_per_cm": [3202, 3712], "bonded_neighbours_Å": {"O103": "Hf93 1.94, Hf98 2.04", "H110": "F122 0.96", "O113": "H118 0.97, W121 2.14, Hf97 2.20, Hf93 2.66", "W121": "O108 1.84, O113 2.14, F126 1.85, F125 1.86, F123 1.88, F127 1.92, F124 2.01", "F122": "H110 0.96, Hf98 2.27"}, "bader_charges_e": {"O103": -1.26, "H110": 0.78, "O113": -1.26, "W121": 3.31, "F122": -0.79}, "gap_eV": {"r²SCAN+rVV10": 2.39, "HSE06-D3(BJ)": 3.43}, "dipole_e_Å": -0.22, "other_bonds_since_the_reactants": "Hf97–F124, Hf98–F122 and O108–W121 formed, and Hf93–O113 parted"}, {"state": "the surface after the step", "is": "a minimum", "lengths_Å": {"W121–O113": 2.08}, "stiff_vibrations_per_cm": [3705], "bonded_neighbours_Å": {"O103": "W121 1.95, Hf93 2.16, Hf98 2.27", "O113": "H118 0.97, W121 2.08, Hf93 2.26, Hf97 2.32", "W121": "F126 1.87, F125 1.87, F127 1.88, F123 2.02, O108 1.87, O103 1.95, O113 2.08"}, "bader_charges_e": {"O103": -1.21, "O113": -1.27, "W121": 3.27}, "gap_eV": {"r²SCAN+rVV10": 2.78, "HSE06-D3(BJ)": 3.84}, "band_edges_from_the_vacuum_eV": {"r²SCAN+rVV10": {"highest_filled": -7.81, "lowest_empty": -5.03}, "HSE06-D3(BJ)": {"highest_filled": -8.6, "lowest_empty": -4.76}}, "dipole_e_Å": -0.49, "other_bonds_since_the_reactants": "Hf97–F124, Hf98–F123, O103–W121 and O108–W121 formed, and W121–F124 parted"}, {"state": "the leaving gas", "is": "a molecule of HF", "lengths_Å": {"H110–F122": 0.92}, "stiff_vibrations_per_cm": [4045], "bonded_neighbours_Å": {"H110": "F122 0.92", "F122": "H110 0.92"}, "bader_charges_e": {"H110": 0.75, "F122": -0.75}, "homo_lumo_gap_eV": {"r²SCAN+rVV10": 9.72, "HSE06-D3(BJ)": 10.72}}]}, "structures": {"about": "Positions in Å of the reacting groups and the atoms that hold them, with the vacuum along +z. The slab is periodic in its plane, so two bonded atoms may be printed a cell apart. The minima and saddles are r²SCAN+rVV10's.", "the path's start": "Hf93 6.77 7.92 15.48; Hf97 8.88 10.57 15.86; Hf98 3.72 10.59 15.78; O103 5.50 9.48 16.20; O108 7.32 11.64 16.85; H110 5.85 9.76 17.07; O113 7.91 9.01 16.97; H118 8.32 8.47 17.65; W121 7.46 11.55 18.75; F122 5.89 10.48 18.59; F123 8.58 12.96 19.20; F124 9.32 11.09 17.92; F125 8.09 10.03 19.61; F126 6.19 12.96 18.44; F127 6.79 11.88 20.45", "saddle 1": "Hf93 6.71 7.96 15.52; Hf97 8.93 10.64 15.80; Hf98 3.69 10.59 15.79; O103 5.42 9.42 16.30; O108 7.40 11.56 16.73; H110 5.76 9.84 17.11; O113 7.85 9.27 17.26; H118 8.36 8.55 17.67; W121 7.81 10.78 18.76; F122 5.89 10.82 18.45; F123 8.55 11.34 20.36; F124 9.48 11.40 17.82; F125 9.23 9.50 19.11; F126 7.40 12.64 18.93; F127 7.02 9.50 19.86", "saddle 2": "Hf93 6.63 8.02 15.56; Hf97 8.96 10.60 15.78; Hf98 3.79 10.53 15.86; O103 5.50 9.43 16.31; O108 7.39 11.62 16.90; H110 5.12 10.28 17.93; O113 8.08 9.38 17.36; H118 8.56 8.66 17.80; W121 7.80 11.09 18.63; F122 4.43 10.94 17.98; F123 6.41 12.25 19.11; F124 9.61 11.27 17.75; F125 8.81 9.99 19.75; F126 8.67 12.46 19.54; F127 6.44 9.91 19.17", "the path's end": "Hf93 6.63 8.01 15.53; Hf97 8.96 10.59 15.78; Hf98 3.82 10.52 15.89; O103 5.52 9.45 16.22; O108 7.39 11.63 16.90; H110 5.02 10.59 18.43; O113 8.03 9.36 17.35; H118 8.50 8.64 17.80; W121 7.75 11.07 18.61; F122 4.31 11.09 18.03; F123 6.40 12.28 19.10; F124 9.58 11.20 17.80; F125 8.60 9.88 19.77; F126 8.65 12.36 19.59; F127 6.25 9.96 19.05"}, "notes_on_the_results": {"doubts": ["What leaves is still bonded at the path's end (Hf98–F122), yet its leaving costs little or nothing. The surface's rearrangement afterwards probably hides that cost, so the desorption energy and the largest rise may be far too low.", "By intermediate 1, Hf97–F124 and O108–W121 formed, and W121–F124 parted too. The equation doesn't show that, and the energies include it.", "By the surface after the step, O103–W121 formed too. The equation doesn't show that, and the energies include it.", "One of the potential's lowest adsorbed complexes reacted as DFT relaxed it, by this step or another, so there may be a way with no barrier, or a deeper well before the saddle.", "At saddle 1 none of the step's own bonds is clearly forming or breaking: each is either well beyond a bond's length or little changed by the unstable mode, in which F123 moves most. So it's either a very loose saddle or that of another motion on the way, such as a group's turning. Values that rest on it are this path's, and a better path may lie lower."]}, "run_times": ["search for the step's paths with the learned potential PET-MAD and D3(BJ) (127 atoms): 10,232 s on 16 vCPUs (AMD EPYC).", "first guesses at the step's saddles with the learned potential PET-MAD and D3(BJ) (127 atoms): 498 s on 16 vCPUs (AMD EPYC).", "searches for saddles and their ends with a learned potential, and not DFT, 3 runs (127 atoms): 46 to 699 s each on one shared H100.", "turning groups about their bonds, with no energies: 3 s on 4 vCPUs (AMD EPYC).", "relaxations with a learned potential, and not DFT, 2 runs (125 to 127 atoms): 36 to 41 s each on one shared H100.", "checks of the proposed structures with the learned potential PET-MAD and D3(BJ), 2 runs (127 atoms): 50 to 1,102 s each on 8 vCPUs (AMD EPYC).", "r²SCAN+rVV10 relaxation in VASP, with the learned potential PET-MAD choosing the steps, 10 runs (120 to 127 atoms): 458 to 1,848 s each on 32 vCPUs (AMD EPYC, Intel Xeon).", "r²SCAN+rVV10 single point in VASP, after a rough start in RPBE, 24 runs (120 to 127 atoms): 275 to 1,299 s each on 32 vCPUs (AMD EPYC, Intel Xeon).", "r²SCAN+rVV10 relaxation of a molecule in VASP, with the learned potential PET-MAD choosing the steps, 2 runs (2 to 7 atoms): 114 to 1,359 s each on 8 vCPUs (AMD EPYC).", "r²SCAN+rVV10 single point of a molecule in VASP, after a rough start in RPBE, 4 runs (2 to 7 atoms): 72 to 239 s each on 8 vCPUs (AMD EPYC).", "r²SCAN+rVV10 search for saddles and their ends in VASP, with the learned potential PET-MAD choosing the steps (127 atoms): 18,551 s on 32 vCPUs (AMD EPYC).", "search for the lowest product with the learned potential PET-MAD and D3(BJ) (127 atoms): 543 s on 16 vCPUs (AMD EPYC).", "rev-vdW-DF2 single point in VASP, after a rough start in RPBE, 8 runs (120 to 127 atoms): 271 to 721 s each on 16 vCPUs (AMD EPYC, Intel Xeon).", "RPBE single point in VASP, after a rough start in RPBE, 8 runs (120 to 127 atoms): 187 to 420 s each on 16 vCPUs (AMD EPYC, Intel Xeon).", "HSE06-D3(BJ) single point in VASP, after a rough start in RPBE, 8 runs (120 to 127 atoms): 581 to 1,103 s each on 32 vCPUs (AMD EPYC, Intel Xeon).", "rev-vdW-DF2 single point of a molecule in VASP, after a rough start in RPBE, 2 runs (2 to 7 atoms): 70 to 128 s each on 8 vCPUs (AMD EPYC).", "RPBE single point of a molecule in VASP, after a rough start in RPBE, 2 runs (2 to 7 atoms): 32 to 72 s each on 8 vCPUs (AMD EPYC).", "HSE06-D3(BJ) single point of a molecule in VASP, after a rough start in RPBE, 2 runs (2 to 7 atoms): 49 to 55 s each on 8 vCPUs (AMD EPYC).", "r²SCAN+rVV10 force constants by finite differences in VASP, 7 runs (120 to 127 atoms): 4,087 to 16,534 s each on 32 vCPUs (AMD EPYC, Intel Xeon).", "r²SCAN+rVV10 force constants by finite differences in VASP, 2 runs (2 to 7 atoms): 491 to 1,571 s each on 8 vCPUs (AMD EPYC)."]}